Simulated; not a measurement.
{"formula": "LiNi2P2", "space_group": "I4/mmm", "property": "electron–phonon coupling and superconductivity", "method": {"name": "Harmonic phonons and their coupling to the electrons by linear response in r²SCAN, without spin–orbit coupling, and then the isotropic Eliashberg equations, with an assumed μ* of 0.13, the conventional value (arXiv:cond-mat/9604124), which we take at the phonons' root mean square energy", "program": "dft", "known_error": "In our tests on 39 superconductors it gave 0.3 to 5.5 times the measured transition temperature, and typically 1.3 times, on 20 its λ was typically 1.5 times the value inferred from experiment, and a few metals that hardly superconduct, or don't, got transitions of up to 12 K."}, "notes": ["The mesh of phonons stands for a supercell 14 Å wide. The electrons' smearing of 0.4 eV, with which the phonons were calculated, can hide a weak charge-density wave. For the sums over the Fermi surface, the phonons and their coupling were interpolated onto a much denser mesh.", "Spin fluctuations are left out, and if they are strong here they would lower the transition, or remove it.", "In our test, V and two compounds of Ni got three to five times their measured transitions, and other crystals that are rich in V, Cr or Ni may too.", "A transition temperature of zero means that none was found down to 0.1 K.", "Our own script gets the gap at 0 K, which is Δ and not 2Δ, from the isotropic transition by Mitrović's fit, the coherence length from that gap, and the penetration depth from λ and the plasma energy, as means over directions for a crystal without defects."], "caution": "Some of these results are doubtful; see the notes after them.", "structure": {"cell": {"a": 3.733, "c": 9.143}, "sites": [["Li", "2a", 0, 0, 0], ["Ni", "4d", 0, 0.5, 0.25], ["P", "4e", 0, 0, 0.3817]], "relaxed_in": "r²SCAN", "starting_structure": "a measured one from the Crystallography Open Database"}, "values": {"electron_phonon_coupling_lambda": 0.38, "lambda_by_the_element_that_moves": {"Li": 0.02, "Ni": 0.22, "P": 0.13}, "three_lowest_branches_share_of_lambda_percent": 44, "most_strongly_coupled_share_of_the_zone_that_gives_half_of_lambda_percent": 39, "superconducting_temperature_K": 0.22, "superconducting_temperature_at_other_mu_star_K": {"0.10": 0.59, "0.16": 0}, "superconducting_temperature_anisotropic_K": 0.32, "superconducting_temperature_by_mcmillans_formula_K": 0.26, "superconducting_temperature_by_allen_and_dynes_formula_K": 0.26, "superconducting_gap_meV": 0.033, "london_penetration_depth_nm": 51, "coherence_length_nm": 2100, "sommerfeld_coefficient_with_phonon_enhancement_mJ_per_K2_per_mol_of_formula_units": 7.8, "states_of_both_spins_at_fermi_level_per_eV_per_atom": 0.48, "plasma_energy_eV": 4.5, "root_mean_square_fermi_speed_1e6_m_per_s": 0.46, "coupling_weighted_logarithmic_mean_phonon_energy_meV": 21, "coupling_weighted_root_mean_square_phonon_energy_meV": 28, "lambda_times_mean_square_phonon_energy_meV2": 300, "phonon_energy_below_which_half_of_lambda_lies_meV": 20, "highest_phonon_energy_meV": 60}, "ground_state": {"method": "r²SCAN", "program": "dft", "energy_above_hull_meV_per_atom": 0, "magnetic_order": "none"}, "notes_on_the_results": {"notes": ["The anisotropic transition temperature is from equations that let the gap vary over the Fermi surface, and follow the density of states away from the Fermi level. At a quarter of that temperature, the middle 90% of the states at the Fermi level have gaps of 0.026 to 0.064 meV, a spread of 89% of their mean. With a transition under 1 K, that spread is unsure, and isn't among the values.", "With an eighth of the points on the mesh for the Fermi surface, λ comes out within 1%, and the transition within 0.1 K. The full mesh's density of states is within 3% of the converged one. There were 2 runs, in which the phonons' mesh, the k-points and the Fermi surface's mesh stood for supercells of the following widths. At 11, 34 and 82 Å, the softest phonons depended much on their interpolation, and λ was 0.38. The run at 14, 28 and 112 Å gave this result. At q = (0.5, 0, 0.5) in the reciprocal axes of the cell that is given, where a distortion would double the primitive cell, the phonons are merely interpolated, so an instability there could be missed."]}, "run_times": {"this_property": ["r²SCAN single point, 2 runs (5 atoms): 4 s (147 k-points) and 12 s (1,600 k-points) on 4 vCPUs (AMD EPYC).", "r²SCAN relaxation (5 atoms, 576 k-points, 4 steps): 9 s on 4 vCPUs (AMD EPYC).", "r²SCAN DFPT electron–phonon coupling with its ground state, Boltzmann resistivity and Eliashberg equations, 2 runs (5 atoms): 18 min (9×9×9 k-mesh, 3×3×3 q-mesh, 22×22×22 fine k- and q-mesh) and 61 min (256 k-points, 32-point q-mesh, 16,384-point fine k- and q-mesh) on 16 vCPUs (AMD EPYC).", "Together these used 21 vCPU-hours."]}}